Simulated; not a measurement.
{"material": "amorphous Si₇₀Ba₂₀Y₁₀ oxynitride with 16% N", "nominal_atomic_percent": {"Ba": 7.63, "N": 9.89, "O": 51.94, "Si": 26.71, "Y": 3.82}, "how_its_cells_were_made": "The learned potential PET-MAD-S 1.6 cooled 6 melts of about 101 atoms (starting temperature 3900 to 4200 K) at 87 to 93 K/ps, with its pressure corrected to DFT's, to 45% of their starting temperature, and then to 300 K in a few ps. VASP, in r²SCAN+rVV10 without spin, then relaxed each glass's atoms and volume at 0 K. Springs kept the hot anions from pairing. So fast a quench leaves more disorder than a real glass has, and the composition may really crystallise or unmix.", "cell": "Number 1 of 6. One cell's values scatter about the glass's.", "atoms_in_the_cell": {"Ba": 8, "N": 10, "O": 53, "Si": 27, "Y": 4}, "structure": {"method": "A learned potential's quench, last relaxed in r²SCAN+rVV10 by our DFT code.", "cubic_cell_side_angstrom": 11.365, "positions_angstrom": {"Ba": [[10.58, 5.61, 9.67], [0.91, 1.5, 2.77], [3.36, 10.8, 7.01], [2.92, 7.6, 1.05], [8.81, 3.85, 2.34], [8.55, 10.78, 4.4], [6.57, 7.07, 9.89], [7.07, 7.98, 2.09]], "N": [[8.91, 7.96, 5.74], [4.76, 2.72, 0.59], [9.1, 2.82, 6.89], [3.67, 9.65, 4.45], [10.59, 8.5, 1.35], [0.04, 6.65, 5.2], [6.86, 6.11, 6.93], [4.63, 5.15, 6.36], [1.59, 0.03, 4.97], [10.82, 8.57, 9.93]], "O": [[1.55, 0.78, 9.79], [1.76, 9.88, 10.92], [11.22, 1.87, 5.19], [3.64, 1.99, 2.9], [8.59, 3.67, 9.58], [4.86, 4.34, 2.8], [7.84, 10.22, 7.8], [4.88, 0.02, 1.41], [10.5, 9.0, 3.96], [6.71, 11.28, 10.95], [3.91, 2.13, 7.07], [2.2, 7.82, 9.48], [3.19, 5.44, 8.85], [6.81, 4.35, 0.79], [1.33, 4.97, 11.26], [9.55, 5.6, 6.91], [10.52, 11.09, 2.5], [2.74, 3.72, 4.64], [5.06, 3.04, 9.37], [11.22, 3.59, 1.75], [7.0, 3.84, 5.16], [8.68, 7.5, 8.37], [9.34, 10.55, 11.21], [2.39, 4.15, 2.06], [1.0, 9.8, 8.2], [10.42, 11.03, 6.38], [10.73, 2.19, 9.02], [0.6, 6.2, 2.09], [1.86, 3.15, 8.88], [5.75, 0.7, 8.26], [0.51, 4.43, 6.86], [7.67, 10.42, 1.96], [1.38, 9.58, 2.82], [10.25, 4.24, 4.79], [2.03, 6.81, 7.0], [4.04, 11.07, 10.33], [4.48, 5.43, 0.3], [8.34, 8.15, 11.19], [7.23, 0.94, 6.25], [1.12, 1.19, 7.29], [8.25, 1.51, 0.81], [8.67, 2.15, 4.58], [9.72, 5.88, 0.75], [9.56, 6.75, 3.22], [2.6, 0.93, 0.74], [4.44, 7.53, 7.87], [6.43, 3.12, 7.26], [4.7, 7.64, 2.79], [2.82, 7.01, 4.5], [8.16, 1.3, 8.83], [5.29, 7.74, 5.37], [1.32, 8.89, 5.48], [5.29, 8.98, 0.1]], "Si": [[6.19, 4.59, 6.39], [10.46, 6.83, 1.79], [0.93, 1.86, 8.74], [9.75, 8.94, 11.21], [3.43, 3.63, 3.23], [5.23, 6.72, 6.61], [5.27, 10.58, 0.02], [9.2, 2.57, 8.58], [10.06, 7.58, 4.59], [0.95, 4.69, 1.44], [5.24, 4.27, 1.18], [5.17, 2.24, 8.01], [7.29, 0.33, 7.82], [8.08, 11.26, 0.66], [2.04, 9.92, 4.36], [10.85, 5.24, 5.97], [2.95, 6.92, 8.34], [9.96, 2.78, 5.43], [11.1, 9.62, 2.56], [8.45, 6.83, 6.92], [7.65, 2.51, 5.95], [0.38, 0.5, 5.99], [4.08, 1.44, 1.43], [1.03, 9.06, 9.61], [4.13, 8.07, 4.22], [1.58, 7.31, 5.5], [2.49, 11.33, 10.79]], "Y": [[3.19, 3.98, 10.46], [6.91, 2.51, 10.76], [9.92, 9.37, 7.8], [2.67, 3.99, 6.79]]}}, "density": {"method": "The volume that VASP's r²SCAN+rVV10 gave after the learned potential's quench.", "known_error": "It was 4% from the measured density (root mean square) in 45 oxide glasses and dense films.", "g_per_cm3": 3.62}, "thermal_conductivity": {"method": "Calculated by the harmonic theory of Allen and Feldman, in r²SCAN+rVV10 without spin, by our plane-wave PAW DFT code. That relaxed the cell's atoms again at its volume, to 0.003 eV/Å, and found its force constants by perturbation theory, at 500 eV and Γ. They were interpolated to 4×4×4 wavevectors, with the long-ranged forces of the Born charges. A mode's diffusivity sums its couplings to the others by the heat flux, and we gave that sum's delta function a Gaussian's standard deviation of 1.4 meV, which is four spacings of the lower half of the modes. The modes have Bose–Einstein statistics, and the structure is frozen at every temperature. Anharmonicity, the long free paths of sound waves, any electrons' heat and a film's interfaces are left out.", "known_error": "It usually reads low, and it failed its check on films. For about 55 bulk oxide glasses at room temperature, it gave a median 0.8 of the measured value, and 0.65 to 1.1 for eight in ten. About a quarter of those were measured as diffusivities, which we multiplied by our own heat capacities. For 19 oxide and nitride films the median was 0.8 too, but that range was 0.5 to 1.6, and it predicted the changes between one laboratory's films no better than assuming none. In–Zn and In–Ga–Zn oxides read 0.45 to 0.75, and no oxide of Hf or Zr could be checked. Other temperatures are nearly unchecked, and the cold values can be much lower still, as Si₃N₄'s was at 100 K.", "at_300_k_w_per_m_k": 0.607, "along_x_y_and_z_at_300_k_w_per_m_k": [0.726, 0.589, 0.506], "by_temperature_w_per_m_k": {"100 K": 0.316, "150 K": 0.427, "200 K": 0.506, "250 K": 0.564, "300 K": 0.607, "400 K": 0.667, "500 K": 0.705, "600 K": 0.729}}, "dielectric_response": {"method": "Perturbation theory in r²SCAN+rVV10 by our DFT code, on a shifted 2×2×2 mesh, with the ions' part from the harmonic modes at Γ. One soft mode can dominate that part in a cell.", "known_error": "These weren't themselves checked against measurements. In 356 oxide cells both constants were a median 2% above those of a method in VASP, whose static constant erred by about 25% against measured oxides. That one was 1.6 to 1.8 times too high for five of nine films with much La or Zr, and only 0.4 to 0.6 of the four highest measured constants, those of Nb₂O₅, SrTa₂O₆, LaLuO₃ and a bismuth borate.", "electronic_dielectric_constant": 2.87, "static_dielectric_constant": 8.54, "mean_born_charges_e": {"Ba": 2.68, "N": -2.13, "O": -1.85, "Si": 3.09, "Y": 3.61}}, "run_times": ["r²SCAN+rVV10 relaxation, perturbation theory with a field and Allen–Feldman sums in our DFT code (102 atoms): 557 s on 16 vCPUs (AMD EPYC)."]}